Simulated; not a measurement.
{"series": "CHCHCHCHCCH* → CHCHCH* + CHCCH*, on the clean faces of conductors", "what_changes": "the face", "about": "These values are gathered from the members' own records, and the series may have further members that aren't given here. A pair of members is compared in the methods that have both. The methods disagree on it if two put it in opposite orders, each by more than any stated margin, and it's otherwise too close to tell if one is within that margin. Signs are counted likewise. A percentage is null where the mean size is within the margin. Agreement between methods doesn't show that they're right.", "quantities": [{"quantity": "the reaction's energy, in eV", "methods_and_checks": ["Plane-wave PAW DFT. rev-vdW-DF2 made the structures and vibrations, from starts that learned potentials proposed, and r²SCAN+rVV10, optB88-vdW and RPBE are single points on those structures. optB88-vdW is close kin to rev-vdW-DF2, so their agreement shows little, and RPBE has no dispersion, so it binds large fragments too weakly. A star marks what is adsorbed. Each fragment is alone in its cell on a clean face, where a film that grows is crowded and rough. Energies are electronic, with no zero-point energy unless they say so. Against 9 binding energies of H, O and small molecules on Ru, Rh and Ir, derived from measurements, the mean absolute error was 0.33 eV (29% of the mean size) in rev-vdW-DF2, 0.49 (43%) in r²SCAN+rVV10, 0.33 (29%) in optB88-vdW and 0.29 (25%) in RPBE. In rev-vdW-DF2, all of them were too strong. RPBE's error is mostly that of NH₃ and two alkanes, which it binds too weakly or not at all. In rev-vdW-DF2, 7 differences between them of over 0.2 eV (0.61 on average) were 25% off, and 100% had the right sign. So rev-vdW-DF2 missed our pass mark (0.2 eV and 25%, with differences under 50% off and 85% right in sign). Trends between faces are barely tested. No measured case had a halogen, a precursor or a large ligand, or was on Mo or a compound."], "members": [{"member": "HfN(100)", "rev-vdW-DF2": 0.54, "r²SCAN+rVV10": 0.23, "optB88-vdW": 0.4, "RPBE": 0.25}, {"member": "PtSi(011)", "rev-vdW-DF2": 0.09, "r²SCAN+rVV10": -0.02, "optB88-vdW": 0.13, "RPBE": 0.12}], "agreement": {"margin": 0.05, "all methods but RPBE": {"on_each_member's_sign": {"agree": 1, "disagree": 0, "too_close_to_tell": 1}, "on_each_pair's_order": {"agree": 1, "disagree": 0}}, "all methods": {"on_each_member's_sign": {"agree": 1, "disagree": 0, "too_close_to_tell": 1}, "on_each_pair's_order": {"agree": 1, "disagree": 0}}, "r²SCAN+rVV10 against rev-vdW-DF2": {"on_each_member's_sign": {"agree": 1, "disagree": 0, "too_close_to_tell": 1}, "on_each_pair's_order": {"agree": 1, "disagree": 0}, "mean_difference": -0.21, "mean_absolute_difference_as_percent_of_the_mean_size": 66.7, "mean_absolute_difference_in_changes_between_members_as_percent_of_their_mean_size": 44.4}, "optB88-vdW against rev-vdW-DF2": {"on_each_member's_sign": {"agree": 2, "disagree": 0}, "on_each_pair's_order": {"agree": 1, "disagree": 0}, "mean_difference": -0.05, "mean_absolute_difference_as_percent_of_the_mean_size": 28.6, "mean_absolute_difference_in_changes_between_members_as_percent_of_their_mean_size": 40.0}, "RPBE against rev-vdW-DF2": {"on_each_member's_sign": {"agree": 2, "disagree": 0}, "on_each_pair's_order": {"agree": 1, "disagree": 0}, "mean_difference": -0.13, "mean_absolute_difference_as_percent_of_the_mean_size": 50.8, "mean_absolute_difference_in_changes_between_members_as_percent_of_their_mean_size": 71.1}}}, {"quantity": "the barrier, as the rise from the reactants to the highest of them, the top and the products, in eV", "methods_and_checks": ["Plane-wave PAW DFT. rev-vdW-DF2 made the structures and vibrations, from starts that learned potentials proposed, and r²SCAN+rVV10, optB88-vdW and RPBE are single points on those structures. optB88-vdW is close kin to rev-vdW-DF2, so their agreement shows little, and RPBE has no dispersion, so it binds large fragments too weakly. A star marks what is adsorbed. Each fragment is alone in its cell on a clean face, where a film that grows is crowded and rough. Energies are electronic, with no zero-point energy unless they say so. Against 15 barriers of small molecules on Ru, Rh, Ir and NiAl, derived from measurements (three are those of functionals that match molecular beams, one of them RPBE), the mean absolute error was 0.41 eV (46% of the mean size) in rev-vdW-DF2, 0.50 (55%) in r²SCAN+rVV10, 0.35 (39%) in optB88-vdW and 0.16 (18%) in RPBE. On average rev-vdW-DF2 put the 7 from the gas 0.56 eV (77%) too low, the 5 splittings on the surface 0.29 eV (31%) too low and the 3 recombinations 0.28 eV (22%) too high. In rev-vdW-DF2, 29 differences between them of over 0.2 eV (0.87 on average) were 58% off, and 86% had the right sign. So rev-vdW-DF2 missed our pass mark (0.2 eV and 25%, with differences under 50% off and 85% right in sign). RPBE met it. Trends between faces are barely tested. No measured case had a halogen, a precursor or a large ligand, or was on Mo or a silicide."], "members": [{"member": "HfN(100)", "rev-vdW-DF2": 1.35, "r²SCAN+rVV10": 1.28, "optB88-vdW": 1.27, "RPBE": 1.31}, {"member": "PtSi(011)", "rev-vdW-DF2": 1.44, "r²SCAN+rVV10": 1.52, "optB88-vdW": 1.49, "RPBE": 1.63}], "agreement": {"margin": 0.05, "all methods but RPBE": {"on_each_member's_sign": {"agree": 2, "disagree": 0}, "on_each_pair's_order": {"agree": 1, "disagree": 0}}, "all methods": {"on_each_member's_sign": {"agree": 2, "disagree": 0}, "on_each_pair's_order": {"agree": 1, "disagree": 0}}, "r²SCAN+rVV10 against rev-vdW-DF2": {"on_each_member's_sign": {"agree": 2, "disagree": 0}, "on_each_pair's_order": {"agree": 1, "disagree": 0}, "mean_difference": 0.005, "mean_absolute_difference_as_percent_of_the_mean_size": 5.4, "mean_absolute_difference_in_changes_between_members_as_percent_of_their_mean_size": 166.7}, "optB88-vdW against rev-vdW-DF2": {"on_each_member's_sign": {"agree": 2, "disagree": 0}, "on_each_pair's_order": {"agree": 1, "disagree": 0}, "mean_difference": -0.015, "mean_absolute_difference_as_percent_of_the_mean_size": 4.7, "mean_absolute_difference_in_changes_between_members_as_percent_of_their_mean_size": 144.4}, "RPBE against rev-vdW-DF2": {"on_each_member's_sign": {"agree": 2, "disagree": 0}, "on_each_pair's_order": {"agree": 1, "disagree": 0}, "mean_difference": 0.075, "mean_absolute_difference_as_percent_of_the_mean_size": 8.2, "mean_absolute_difference_in_changes_between_members_as_percent_of_their_mean_size": 255.6}}}]}